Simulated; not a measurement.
{"formula": "Sr2CrF6", "space_group": "P4_2/mnm", "property": "orbital make-up of the electronic states", "method": {"name": "r²SCAN+U (U = 1 eV on Cr), with Löwdin's projections of the states", "program": "our DFT code", "known_error": "In our tests on eleven compounds of Cr to Ni, VASP's U, which acts on other orbitals than our DFT code's, gave the d states 1 to 9 points more of the valence edge, in one made the lowest empty state another band's, and moved the d states' centre up by up to 0.4 eV and the anion's p down by up to 0.6 in the five where those were compared, while another choice of orbitals often changes a share by 10 to 60% of itself."}, "notes": ["Our DFT code projects the states on free atoms' orbitals, made orthogonal by Löwdin's method, and our own script averages over energy, so counts and shares are approximate.", "A shell's centre is the mean energy of the middle 80% of its filled states, over all its element's atoms, and its marks are the means around their 10% and 90% points. Its count includes its share of the bonds, so a formally empty shell has one too.", "What a shell has below the lowest energy that is counted, as in the 2s bands of N, O and F, is left out, so its count can be short.", "Energies are from the valence-band top, and states are counted down to −12 eV. A shell may have gaps between its marks, so its centre is a mean and needn't be a level. Weight in a distant band can pull a mark far out, and the centre too.", "The U lowers the filled states of the shell that it acts on and raises the empty ones, so these figures depend on its size.", "The shares of the highest filled and the lowest empty state are means over any states that are degenerate with them. Those within 0.3 eV can differ, since a flatter band nearby can outweigh that state.", "The rest of the states lies in shells that aren't named, such as most elements' outer s, or in no orbital, as between the atoms. At the lowest empty state it is so large that the named shells are a poor description. Most metals' empty p shells aren't projected on, so their neighbours' counts and shares take in part of that weight.", "The empty d shell of Sr is projected on for the shares, and not for the counts.", "The d shell of Sr is wide enough to take in part of the neighbours' states, so its weight in the filled states can be too high.", "The remaining notes are on the crystal's structure and ground state.", "In our tests on five chlorides and bromides, the gap in r²SCAN with a U was up to 1.5 eV too narrow. We have tested no fluoride, whose gap may be several eV too narrow.", "r²SCAN+U can choose the wrong magnetic order, or give one to a crystal that really has none."], "caution": "The crystal's structure or ground state is in some doubt; see the notes after the results.", "structure": {"cell": {"a": 5.215, "c": 11.159}, "sites": [["Sr", "4e", 0, 0, 0.3356], ["Cr", "2a", 0, 0, 0], ["F", "4f", 0.2723, 0.2723, 0], ["F", "8j", 0.3194, 0.3194, 0.344]], "relaxed_in": "r²SCAN+U (U = 1 eV on Cr)", "starting_structure": "a calculated one from the Alexandria database"}, "values": {"filled_shells": {"Cr 3d": {"electrons_per_atom": 4.3, "centre_eV": -1.79, "lower_mark_eV": -6.4, "upper_mark_eV": 0.0}, "F 2p": {"electrons_per_atom": 5.8, "centre_eV": -5.92, "lower_mark_eV": -6.8, "upper_mark_eV": -5.2}}, "shares_within_0.3_eV_of_the_valence_band_top_percent": {"Cr 3d": 82, "F 2p": 13, "Sr 4d": 1, "the rest": 4}, "shares_within_0.3_eV_of_the_conduction_band_bottom_percent": {"Cr 3d": 76, "F 2p": 9, "Sr 4d": 3, "the rest": 11}, "shares_of_the_highest_filled_state_percent": {"Cr 3d": 82, "F 2p": 14, "Sr 4d": 1, "the rest": 4}, "shares_of_the_lowest_empty_state_percent": {"Cr 3d": 40, "Sr 4d": 6, "F 2p": 4, "the rest": 51}, "other_spins_edge_below_the_valence_band_top_eV": 4.97, "other_spins_edge_above_the_conduction_band_bottom_eV": 0.43, "top_and_bottom_have_opposite_spins": false}, "ground_state": {"method": "r²SCAN+U", "program": "our DFT code", "energy_above_hull_meV_per_atom": 141, "magnetic_order": "ferromagnetic", "kind_of_order_is_decided_in_this_method": false}, "notes_on_the_results": {"notes": ["The remaining notes are on the crystal's structure and ground state.", "The magnetic order is undecided, since the lowest states are too close to rank with confidence.", "The gap depends on the order: in r²SCAN+U and on the same k-points, another state, with opposed spins and no net moment, has a gap that is 0.08 eV wider.", "The electrons with a U may settle in several states, and this is the lowest that a search found in this cell."]}, "run_times": {"this_property": ["Our DFT code, r²SCAN+U single point with density of states, 2 runs (18 atoms, 75 k-points, 605-point k-mesh for the density of states, spin-polarised): 22 to 32 s each on 16 vCPUs (AMD EPYC).", "Of these, the runs added for the analysis of the shells (methods run: r²SCAN+U) used 8.5 vCPU-minutes.", "Of these, the runs added for the analysis of the band edges (methods run: r²SCAN+U) used 5.9 vCPU-minutes.", "A calculation may also rest on runs that weren't added for it."]}}